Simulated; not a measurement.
{"formula": "Mn3Pd5", "space_group": "Cmmm", "property": "electric field gradients and quadrupole couplings", "method": {"name": "r²SCAN", "program": "dft", "known_error": "In our tests on 74 crystals, none a known magnet or with a U, 83 quadrupole couplings lay typically 10% from the measured ones, but small ones can be far off, and in four salts with nearly degenerate d orbitals Fe's Mössbauer splittings were mostly 1.6 to 3 times too large."}, "notes": ["The gradients are for atoms at rest. Vzz is the tensor's principal value of largest size. A coupling is the size of eQVzz/h, for the isotope's tabulated quadrupole moment Q (Stone, IAEA, INDC(NDS)-0833, 2021). A site's number counts its element's sites in the structure's order.", "The gradients are those of the magnetic state, whose order, uneven filling of the orbitals or slight distortion can give a site a gradient or an asymmetry that the structure's symmetry forbids. Where it makes a site's atoms differ, the largest is given. An NQR line leaves out the hyperfine field of that order, which would split it.", "The remaining notes are on the crystal's structure and ground state.", "r²SCAN can give a metal moments that are too large, or that the real one lacks, and can choose the wrong order.", "r²SCAN's large moments on Mn made several metals' volumes over 5% too large in our tests."], "caution": "Some of these results are doubtful; see the notes after them.", "values": {"sites": {"Mn1": {"Vzz_1e21_V_per_m2": 2.46, "asymmetry": 0.23, "Vzz_axis": "along b", "isotope": "55Mn", "quadrupole_coupling_size_MHz": 19.6, "highest_NQR_line_MHz": 5.83}, "Mn2": {"Vzz_1e21_V_per_m2": -0.61, "asymmetry": 0.22, "Vzz_axis": "along a", "isotope": "55Mn", "quadrupole_coupling_size_MHz": 4.86, "highest_NQR_line_MHz": 1.44}, "Pd1": {"Vzz_1e21_V_per_m2": null}, "Pd2": {"Vzz_1e21_V_per_m2": null}, "Pd3": {"Vzz_1e21_V_per_m2": null}}}, "structure": {"cell": {"a": 7.435, "b": 7.968, "c": 4.006}, "sites": [["Mn", "2a", 0, 0, 0], ["Mn", "4j", 0, 0.2668, 0.5], ["Pd", "2b", 0.5, 0, 0], ["Pd", "4e", 0.25, 0.25, 0], ["Pd", "4h", 0.2322, 0, 0.5]], "relaxed_in": "r²SCAN", "starting_structure": "a calculated one from the Materials Project"}, "ground_state": {"method": "r²SCAN", "program": "dft", "energy_above_hull_meV_per_atom": 2, "magnetic_order": "ferrimagnetic"}, "notes_on_the_results": {"notes": ["In 10²¹ V/m², Vzz comes out as −3.12 (asymmetry 0.35) at Pd1, +5.41 (asymmetry 0.75) at Pd2 and +3.6 (asymmetry 0.89) at Pd3. That isn't given as a value, since it's what is left of large parts that cancel, on which our codes have disagreed.", "By Löwdin's projections, Mn1's d orbitals hold 5.42 electrons, and dxy + dx²−y² − (dxz + dyz)/2 − dz² is +0.04, with z along the axis of Vzz; Mn2's d orbitals hold 5.43 electrons, and dxy + dx²−y² − (dxz + dyz)/2 − dz² is 0.00, with z along the axis of Vzz. These counts move charge from anions to cations, so they compare only between sites with like neighbours, and to about 0.03 electron. A positive imbalance makes Vzz more positive, but uneven p orbitals, which aren't counted, often outweigh it.", "Where the asymmetry is near 1, Vzz's sign and axis say little."]}, "run_times": {"this_property": ["r²SCAN single point with electric field gradients, 2 runs (8 atoms, spin-polarised): 70 s (1,584 k-points) and 2.2 min (3,380 k-points) on 16 vCPUs.", "r²SCAN single point (8 atoms, 800 k-points, spin-polarised): 44 s on 16 vCPUs (Intel Xeon).", "Together these used 66 vCPU-minutes."]}}